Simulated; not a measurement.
{"formula": "LiCoP2O7", "space_group": "P2_1", "property": "magnetic ordering temperature, exchange couplings and magnons", "method": {"name": "r²SCAN+U (U = 2.3 eV on Co) fit to collinear orders' energies, with a classical Monte Carlo", "program": "The DFT code and UppASD 6.0.2", "known_error": "On oxides and fluorides with a U it was mostly too low, and came within a quarter of the measured ordering temperature for 7 of 9 in our first test but only 1 of 11 in a second, where it gave 0.1 to 2 times the measured one, and it was far too high for a ferromagnetic iodide."}, "notes": ["These values belong to the calculated collinear order, which may well not be the real one, and another order would have others.", "The couplings are from the energies of collinear orders, with the relaxed crystal held. 17 runs were made, in cells of up to 44 atoms. The k-meshes have 24 to 40 points.", "The model leaves out anisotropy, which can hold a collinear order against a small gain.", "The Curie–Weiss temperature is much rougher than an ordering temperature, and can have the wrong sign where couplings compete.", "A coupling's neighbours are the number of such pairs that an atom of its first site has, on average.", "With the same couplings, quantum spins S would have mean-field and Curie–Weiss temperatures (S + 1)/S times as large as these classical ones.", "With a U the couplings and magnons may still be too strong. Classical spins order too low, which can hide that in the temperature.", "The remaining notes are on the crystal's structure and ground state.", "In our tests on oxides, the gap in r²SCAN with a U missed measured ones by 0.5 eV on average, and was about as often too wide as too narrow.", "r²SCAN+U can choose the wrong magnetic order, or give one to a crystal that really has none."], "caution": "Some of these results are doubtful; see the notes after them.", "values": {"neel_temperature_K": null, "mean_field_temperature_K": null, "curie_weiss_temperature_K": -77, "model_keeps_the_order": false, "magnon_bandwidth_meV": null, "mean_spins_with_what_they_induce_μB": {"Co": 4.0}, "chief_couplings": [{"pair": "Co–Co", "distance_Å": 4.81, "neighbours": 2, "spins": "parallel", "J_meV": -1.95}, {"pair": "Co–Co", "distance_Å": 5.13, "neighbours": 2, "spins": "opposed", "J_meV": 0.18}, {"pair": "Co–Co", "distance_Å": 5.58, "neighbours": 2, "spins": "opposed", "J_meV": -2.18}, {"pair": "Co–Co", "distance_Å": 6.27, "neighbours": 2, "spins": "opposed", "J_meV": -3.53}, {"pair": "Co–Co", "distance_Å": 6.27, "neighbours": 2, "spins": "opposed", "J_meV": -2.44}]}, "structure": {"cell": {"a": 4.814, "b": 8.01, "c": 6.943, "beta": 108.35}, "sites": [["Li", "2a", 0.1655, 0, 0.1695], ["Co", "2a", 0.2145, 0.6367, 0.23], ["P", "2a", 0.212, 0.9254, 0.585], ["P", "2a", 0.4053, 0.3175, 0.0221], ["O", "2a", 0.0569, 0.4663, 0.3528], ["O", "2a", 0.1266, 0.8359, 0.3826], ["O", "2a", 0.1922, 0.1728, 0.9812], ["O", "2a", 0.2523, 0.4855, 0.0068], ["O", "2a", 0.3873, 0.8163, 0.1045], ["O", "2a", 0.3997, 0.7912, 0.7456], ["O", "2a", 0.3941, 0.0795, 0.5838]], "relaxed_in": "r²SCAN+U (U = 2.3 eV on Co)", "starting_structure": "a calculated one from the Alexandria database"}, "ground_state": {"method": "r²SCAN+U", "program": "dft", "energy_above_hull_meV_per_atom": 6, "magnetic_order": "antiferromagnetic", "kind_of_order_is_decided_in_this_method": false}, "notes_on_the_results": {"notes": ["They are fitted to E = −Σ J e·e over pairs of unit vectors, so a positive J favours parallel spins. There are 7 couplings, out to 7.1 Å, which take in those of longer bonds. Of the couplings, 2 are too small to tell from none, and taken as none. The fit misses the energies by 0.01 meV per spin, where those energies span 16 meV per spin.", "All of one atom's couplings add up to: Co +12.0 meV. In such a sum each counts as positive where it favours this order. In the model, parallel spins lie 16 meV per spin above this order, with the structure held.", "Cooled in UppASD, the model ends in a spiral or canted state, 0.61 meV per spin below this order. That gain is 9.3% of the cooled state's energy. In that state the Co–Co pairs at 4.81 Å that are parallel in this order have a mean cosine of −0.31, and the Co–Co pairs at 5.58 Å that are opposed in this order have a mean cosine of −0.34.", "In a classical Monte Carlo (UppASD) the cooled state orders at 29 K, against 51 K in mean field. Since that state isn't the collinear order that was calculated, neither of its temperatures is given as a value."]}, "run_times": {"this_property": ["r²SCAN+U single point, 16 runs (spin-polarised): from 12 s (22 atoms, 40 k-points) to 82 s (44 atoms, 24 k-points) on 16 vCPUs, summing to 9.0 min.", "r²SCAN+U single point (22 atoms, 40 k-points, spin-polarised): 47 s on 4 vCPUs (Intel Xeon).", "UppASD, classical Heisenberg Monte Carlo temperature scan with the model's ground state (2 spins and 10 couplings per cell, supercells of some thousands of spins): 11 s on 16 vCPUs (Intel Xeon).", "Together these used 2.5 vCPU-hours."]}}